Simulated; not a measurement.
{"material": "BiTeI on MoSe₂", "family": "stacked monolayers of unlike semiconductors", "design": {"first": "MoSe2", "second": "BiTeI"}, "what": "The band offsets of one monolayer on another. The barrier for an electron is the second sheet's conduction edge less the first's, and for a hole the first's valence edge less the second's. Where a sheet's two faces are of different elements, the one named last faces the other sheet. A polar sheet's free structure may be given either way up. No sheet's stability was tested. Structures are Cartesian, in Å.", "method": "The programs are VASP 6.6.1 (our patched build r9) and our DFT code, both without spin polarisation. Each free sheet is relaxed in r²SCAN+rVV10 in VASP, within its structure type, after a rough relaxation in PBEsol. Its band edges against the vacuum are from HSE06 in VASP, plus a shift by spin–orbit coupling. Its r²SCAN edges, which are given for comparison, are also VASP's, without the coupling. For MoSe₂, the spin–orbit shift is from r²SCAN in VASP. For BiTeI, the spin–orbit shift is the difference between HSE06's bands with and without the coupling, in our DFT code. That sheet's bands are then interpolated onto a finer k-mesh, with the help of r²SCAN's bands with the coupling, also from our DFT code. The rise in the vacuum level across BiTeI is from HSE06 in VASP, plus what the coupling adds to it in our DFT code's HSE06. A slightly strained common cell gives the spacing, the binding and the dipole that joining makes, which is added to the offsets. The stack is relaxed in r²SCAN+rVV10 in VASP, with no dipole correction. Its binding and dipole are from single points in r²SCAN+rVV10 in our DFT code, with a dipole correction and without spin–orbit coupling. The common cell stands for a twisted or incommensurate stack, on which the spacing and binding depend. The sheets' mixing of states and screening of each other are left out, as are excitons, and an alloy is one ordered cell. The check against measurements used only VASP, with spin–orbit shifts from r²SCAN, so the steps in our DFT code are untested against measurement.", "check_against_measurements": {"summary": "No barrier for electrons was scored against a measurement in this family. Five between dichalcogenides of Mo, W or Pt were missed by 0.07 eV on average (Baranowski 2017, Li 2021, Catanzaro 2023, Zhao 2024, Zhang 2025). The one that was found for another sheet, from MoS₂ into BN, is converted from two measurements for holes that disagree (Xing 2020, Huberich 2026), and the calculation is 1.3 eV under their mean. The barrier for holes failed its check, mostly through doubtful measurements that it missed by up to 2.8 eV, as from WSe₂ into SnS₂ (Zribi 2019). It was 0.4 to 0.5 eV too small into BN from three dichalcogenides (Ulstrup 2019, Sushko 2020, Magorrian 2022), and 0.4 too large from MoSe₂ into PbI₂ (Xiao 2020). From WS₂ into GaS it is 0.97 eV, against 0.58 for stoichiometric GaS and 0.92 for a sulphur-poor film (Lu 2021). The least change below is a guess from those misses. No binding energy was checked.", "properties": {"barrier for electrons": {"bar": "unchecked", "least_change_taken_as_resolved": "0.6 eV"}}, "failed": {"barrier for holes": "an error in a change of 1.12 eV, against a bar of 0.35 and 1.07 for predicting no change, mostly through three doubtful measurements among nine"}}, "first": {"name": "MoSe2", "formula": "MoSe2", "structure_type": "trigonal prisms, like MoS₂", "edges_against_the_facing_vacuum_eV": {"r2SCAN": {"valence": -5.551, "conduction": -3.987}, "HSE06": {"valence": -5.744, "conduction": -3.84}, "HSE06_with_spin_orbit_shift": {"valence": -5.643, "conduction": -3.849}}, "edges_in_this_cell's_zone": ["K", "K"], "gap_eV": 1.795, "least_direct_gap_eV": 1.795, "vacuum_rise_from_far_to_facing_side_eV": 0.0, "before_relaxing": {"symbols": ["Se", "Mo", "Se"], "cell": [[3.3536, 0.0, 0.0], [-1.6768, 2.904303, 0.0], [0.0, 0.0, 17.349461]], "positions": [[-0.0, 1.936202, 7.0], [0.0, 0.0, 8.674731], [-0.0, 1.936202, 10.349461]]}, "relaxed": {"symbols": ["Se", "Mo", "Se"], "cell": [[3.307754, 0.0, 0.0], [-1.653877, 2.864599, 0.0], [0.0, 0.0, 17.318361]], "positions": [[-0.0, 1.909733, 7.0], [-0.0, 0.0, 8.65918], [-0.0, 1.909733, 10.318361]]}}, "second": {"name": "BiTeI", "formula": "BiTeI", "structure_type": "octahedra, like CdI₂", "edges_against_the_facing_vacuum_eV": {"r2SCAN": {"valence": -6.195, "conduction": -4.311}, "HSE06": {"valence": -6.44, "conduction": -4.316}, "HSE06_with_spin_orbit_shift": {"valence": -6.296, "conduction": -5.323}}, "edges_in_this_cell's_zone": ["0.24 Å⁻¹ from Γ", "0.07 Å⁻¹ from Γ"], "gap_eV": 0.974, "least_direct_gap_eV": 1.144, "vacuum_rise_from_far_to_facing_side_eV": 0.572, "before_relaxing": {"symbols": ["I", "Bi", "Te"], "cell": [[4.3043, 0.0, 0.0], [-2.15215, 3.727633, 0.0], [0.0, 0.0, 17.378938]], "positions": [[0.0, 2.485089, 7.0], [0.0, 0.0, 8.698362], [2.15215, 1.242544, 10.378938]]}, "relaxed": {"symbols": ["I", "Bi", "Te"], "cell": [[4.355657, 0.0, 0.0], [-2.177829, 3.77211, 0.0], [0.0, 0.0, 17.788384]], "positions": [[-0.0, 2.51474, 7.0], [-0.0, 0.0, 9.077752], [2.177829, 1.25737, 10.788384]]}}, "alignment": "type II, with electrons in BiTeI and holes in MoSe₂, 0.31 eV apart", "barriers_from_first_into_second_eV": {"electron": -1.489, "hole": 0.668}, "stack": {"principal_strains": [[-0.0023, -0.0023], [0.0023, 0.0023]], "spacing_A": 3.624, "rigid_binding_meV_per_A2": 13.35, "rise_of_second_sheet_by_the_dipole_eV": -0.015, "before_relaxing": {"symbols": ["Se", "Mo", "Se", "Se", "Mo", "Se", "Se", "Mo", "Se", "Se", "Mo", "Se", "Se", "Mo", "Se", "Se", "Mo", "Se", "Se", "Mo", "Se", "I", "Bi", "Te", "I", "Bi", "Te", "I", "Bi", "Te", "I", "Bi", "Te"], "cell": [[8.731428, 0.0, 0.0], [4.365714, 7.561638, 0.0], [0.0, 0.0, 24.580745]], "positions": [[8.731428, 5.041092, 7.0], [7.484081, 6.481404, 8.65918], [8.731428, 5.041092, 10.318361], [3.118367, 3.960858, 7.0], [10.602448, 5.40117, 8.65918], [3.118367, 3.960858, 10.318361], [6.236734, 2.880624, 7.0], [4.989387, 4.320936, 8.65918], [6.236734, 2.880624, 10.318361], [9.355102, 1.80039, 7.0], [8.107754, 3.240702, 8.65918], [9.355102, 1.80039, 10.318361], [3.742041, 0.720156, 7.0], [2.494694, 2.160468, 8.65918], [3.742041, 0.720156, 10.318361], [11.226122, 7.20156, 7.0], [5.613061, 1.080234, 8.65918], [11.226122, 7.20156, 10.318361], [5.613061, 6.121326, 7.0], [0.0, 0.0, 8.65918], [5.613061, 6.121326, 10.318361], [4.675714, 2.690546, 13.792361], [2.492857, 3.950819, 15.870113], [2.492857, 1.430272, 17.580745], [9.041428, 2.690546, 13.792361], [6.858571, 3.950819, 15.870113], [6.858571, 1.430272, 17.580745], [6.858571, 6.471365, 13.792361], [0.31, 0.17, 15.870113], [4.675714, 5.211091, 17.580745], [11.224285, 6.471365, 13.792361], [4.675714, 0.17, 15.870113], [9.041428, 5.211091, 17.580745]]}, "relaxed": {"symbols": ["Se", "Mo", "Se", "Se", "Mo", "Se", "Se", "Mo", "Se", "Se", "Mo", "Se", "Se", "Mo", "Se", "Se", "Mo", "Se", "Se", "Mo", "Se", "I", "Bi", "Te", "I", "Bi", "Te", "I", "Bi", "Te", "I", "Bi", "Te"], "cell": [[8.731428, 0.0, 0.0], [4.365714, 7.561638, 0.0], [0.0, 0.0, 24.735945]], "positions": [[8.731318, 5.041436, 7.002475], [7.48379, 6.481203, 8.666054], [8.732148, 5.041605, 10.331943], [3.11844, 3.961274, 7.002136], [10.60197, 5.401017, 8.664091], [3.116813, 3.962097, 10.33091], [6.237286, 2.880798, 7.001635], [4.988868, 4.319886, 8.66475], [6.240762, 2.880879, 10.327848], [9.356032, 1.800971, 7.000414], [8.108779, 3.24107, 8.663923], [9.356496, 1.79561, 10.319535], [3.741272, 0.719716, 7.002116], [2.496, 2.160548, 8.664232], [3.741955, 0.719582, 10.330866], [11.225059, 7.201775, 7.0], [5.611879, 1.081971, 8.662592], [11.226102, 7.206292, 10.316533], [5.613559, 6.120021, 7.001181], [0.000207, -0.000766, 8.658735], [5.608651, 6.120042, 10.324773], [4.673457, 2.690063, 13.946162], [2.492777, 3.952851, 16.029469], [2.492757, 1.428692, 17.7356], [9.038592, 2.696166, 13.952312], [6.860799, 3.950544, 16.029859], [6.859642, 1.430644, 17.7355], [6.863293, 6.472645, 13.948424], [0.310136, 0.169592, 16.032822], [4.675109, 5.211969, 17.735598], [11.224145, 6.464676, 13.954988], [4.673813, 0.169069, 16.030091], [9.040939, 5.211174, 17.735945]]}}, "run_times": ["HSE06 bands of a free sheet in our DFT code, on 12×12 k-points (3 atoms): 35 s on 16 vCPUs (Intel Xeon).", "HSE06 bands of a free sheet with spin–orbit coupling in our DFT code, on 12×12 k-points (3 atoms): 598 s on 16 vCPUs (Intel Xeon).", "r²SCAN bands of a free sheet with spin–orbit coupling in our DFT code, on 24×24 k-points (3 atoms): 79 s on 16 vCPUs (Intel Xeon).", "single point in r²SCAN+rVV10, in our DFT code, 3 runs (12 to 33 atoms): 18 to 36 s each on 8 vCPUs (AMD EPYC, Intel Xeon)."]}